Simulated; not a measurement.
{"formula": "BaMn2P2", "space_group": "I4/mmm", "property": "magnetic ground state among collinear orders", "method": {"name": "r²SCAN", "program": "dft", "known_error": "On insulators without a U in our tests, it told rightly whether a magnet has a net moment or is an antiferromagnet in 124 of 135, missed measured ordered moments by 0.4 μB on average, and gave an order to 9 of 22 that really have none."}, "notes": ["The moments are spins alone, and a site's is that within a sphere whose radius is about 0.4 of its atom's shortest bond."], "caution": "Some of these results are doubtful; see the notes after them.", "values": {"magnetic_order": "antiferromagnetic", "kind_of_order_is_decided_in_this_method": true, "net_moment_μB_per_formula_unit": 0.0, "site_moments_μB": {"Mn": [3.7, -3.7]}, "list_of_orders": [{"order": "the ground state's order (spins opposed in all of the Mn–Mn pairs at 2.85 Å and all at 6.54 Å)", "energy_meV_per_magnetic_atom": -524}, {"order": "spins opposed in all of the Mn–Mn pairs at 2.85 Å and none at 6.54 Å", "energy_meV_per_magnetic_atom": -505}, {"order": "spins opposed in half of the Mn–Mn pairs at 2.85 Å and none at 6.54 Å", "energy_meV_per_magnetic_atom": -392}, {"order": "spins opposed in half of the Mn–Mn pairs at 2.85 Å and half at 6.54 Å", "energy_meV_per_magnetic_atom": -315}, {"order": "parallel spins", "energy_meV_per_magnetic_atom": 0}]}, "structure": {"cell": {"a": 4.036, "c": 13.072}, "sites": [["Ba", "2a", 0, 0, 0], ["Mn", "4d", 0, 0.5, 0.25], ["P", "4e", 0, 0, 0.3545]], "relaxed_in": "r²SCAN", "starting_structure": "a calculated one from the Materials Project"}, "measured": ["The measured magnetic order is antiferromagnetic, in a collinear Néel-type pattern, down to 2 K, by magnetic susceptibility, on a single crystal (Jacobs and Pandey, arXiv:2402.06432, 2024).", "The measured ordered moment of its Mn atoms is 4.2 ± 0.1 μB, at a low temperature (quoted by McGuire and Garlea, arXiv:1512.07085, 2015).", "A real order can be non-collinear, or repeat over a longer distance than any of the few arrangements that are calculated.", "An ordered moment that is measured by neutrons includes the orbital part, and in an antiferromagnet is lowered by zero-point fluctuations of the spins, while a calculated one is the spin within a sphere."], "ground_state": {"method": "r²SCAN", "program": "dft", "energy_above_hull_meV_per_atom": 0}, "notes_on_the_results": {"notes": ["By their coarse meshes of k-points, the list's energies can be several meV off.", "Spins are opposed in all of the Mn–Mn pairs at 2.85 Å and in none at 4.04 Å. The spins form alternating (101) layers, 1.9 Å apart.", "This is the lowest state found from 23 collinear starts. The list's distances and energies, per Mn, are from rougher runs with fewer k-points, on one structure close to the final one. With the two compared states relaxed and with the full k-points, this state lies 507 meV per Mn below parallel spins. The list leaves out further states, from −15.2 up. In the list, the states at −392, −315 and 0 are metals.", "Without a U, the gap in r²SCAN of a compound with moments on an open d shell can be several times too narrow."]}}